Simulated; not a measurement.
{"formula": "PdSe2O5", "space_group": "C2/c", "property": "point defect", "of": {"defect": "F on O's site", "site": ["O", "8f", 0.1296, 0.2299, 0.1266]}, "method": {"name": "DD-RSH-CAM supercell at one k-point, with the atoms held where r²SCAN+rVV10 left them after a search in PBEsol, and corrected for its size, with a higher spin's energy counted from its closed shell's by a second code", "program": "VASP 6.6.1, with our DFT code for the band gap and the permittivities, our DFT code for the energy of a higher spin against its closed shell, and pydefect 0.10.1 for the correction", "known_error": "Seventeen donors' levels were 0.19 eV from measured ones on average, but the six deeper than 0.1 eV were 0.4 off and the worst 1.7. None of those checks against measurement had a state whose energy was counted from its closed shell's by a second code, as one is here."}, "notes": ["Charges from +1 to −1 were calculated, in a supercell of 80 atoms whose images lie 10.4 Å apart. There, at one mean-value k-point, away from Γ, VASP relaxed 13 defect structures with PBEsol, and then, with r²SCAN+rVV10, the best at each charge that the defect held. A relaxation stops, often at its first step in the second functional, once it is predicted to gain under 4 meV more in the first or 8 meV in the second, and that gain is counted. One that runs out of steps may have up to 50 meV left. The size correction (after Kumagai and Oba) uses a static permittivity of 5.7 to 8.3 by axis. Of three sites it is on the one that is lowest at a charge of +1, by 0.01 and 0.04 eV in PBEsol. Its other charges were started only there, and on another site its levels may differ.", "VASP then ran DD-RSH-CAM on three of the defect's structures and on the perfect cell, with the atoms held. Those are the states that were stable in r²SCAN or might become so, and the hybrid hasn't tested any other charge. The valence-band top is the perfect cell's highest level, moved by r²SCAN's step from its k-point to the true top, and the gap of 4.8 eV is DD-RSH-CAM's by our DFT code. DD-RSH-CAM's share of exact exchange falls from 100% at short range to 23% at long range, which is the inverse of the crystal's electronic permittivity, and is half way between at 0.4 Å. Where a band edge is made of d levels whose shell isn't full, DD-RSH-CAM's gap can be far too wide: by 1 to 3 eV in the monoxides from MnO to NiO (Liu et al., 2020, J. Phys.: Condens. Matter 32, 015502). In our tests it is 0.7 eV too wide in TiO₂, whose shell is empty, and in LiCoO₂, whose cobalt has no moment, it is 6.5 eV where HSE06 gives 4.2.", "The remaining notes are on the crystal's structure and ground state.", "In our tests on compounds of Rh, Ir, Pd, Pt or Au with oxygen or a halogen, the gap in r²SCAN+rVV10 was typically 30 to 50% narrower than HSE06's, which may itself be too wide."], "caution": "Some of these results are doubtful; see the notes after them.", "structure": {"cell": {"a": 12.172, "b": 5.598, "c": 7.065, "beta": 107.59}, "sites": [["Pd", "4a", 0, 0, 0], ["Se", "8f", 0.1397, 0.4115, 0.3208], ["O", "4e", 0, 0.5509, 0.25], ["O", "8f", 0.1296, 0.2299, 0.1266], ["O", "8f", 0.1292, 0.2314, 0.5076]], "relaxed_in": "r²SCAN+rVV10", "starting_structure": "a measured one from the Crystallography Open Database"}, "values": {"host_band_gap_eV": 4.79, "stable_charges": [1, 0, -1], "transition_levels": [{"charges": "+1/0", "above_valence_band_eV": 2.92, "below_conduction_band_eV": 1.86}, {"charges": "0/-1", "above_valence_band_eV": 3.47, "below_conduction_band_eV": 1.32}]}, "ground_state": {"method": "r²SCAN+rVV10", "program": "our DFT code", "energy_above_hull_meV_per_atom": 0, "magnetic_order": "none"}, "notes_on_the_results": {"notes": ["As the Fermi level rises through the gap, the defect's charge goes from +1 to 0, then −1. (+1/0) lies 2.92 eV above the valence-band top and 1.86 eV below the conduction-band bottom. (0/−1) lies 3.47 eV above the valence-band top and 1.32 eV below the conduction-band bottom.", "Counting from the valence-band top, the study from r²SCAN+rVV10's energies, in HSE06's gap of 2.9 eV, has (+1/0) at 1.64 eV; (0/−1) at 2.04 eV. That puts (+1/0) 1.21 eV and (0/−1) 0.81 eV below HSE06's conduction-band bottom.", "At a charge of +1, it has 1 Se at 1.97 Å and 1 Pd at 2.10 Å, where O had 1 Se at 1.68 Å and 1 Pd at 2.02 Å. At a charge of 0, with one unpaired electron and 62% of the atoms' spin on one Se, it has 1 Pd at 1.97 Å and 1 Se at 2.38 Å, where O had 1 Se at 1.68 Å and 1 Pd at 2.02 Å, and lies 0.4 Å off the site. At a charge of −1, with two unpaired electrons and 68% of the atoms' spin on one Pd, it has 1 Pd at 2.16 Å, 2 Se at 2.35 to 2.55 Å and 1 O at 2.52 Å, where O had 1 Se at 1.68 Å and 1 Pd at 2.02 Å, and lies 1.3 Å off the site.", "Where a closed shell's last filled and first empty orbitals lay close in energy and were at least partly localised, our DFT code relaxed it in r²SCAN+rVV10 both without spin and as a triplet. For the charge of −1, where they lay 0.49 eV apart, the triplet was then relaxed in VASP too, and there it lies 0.01 eV higher than the closed shell. So the spin at −1 is unsure in r²SCAN+rVV10. Our DFT code then ran DD-RSH-CAM on both spins, each held at its own structure in r²SCAN+rVV10. The higher spin's energy is VASP's for the closed shell plus our DFT code's difference, and its atoms' spins are our DFT code's, by Hirshfeld's partition. In DD-RSH-CAM the triplet at −1 is 0.15 eV lower than the closed shell, and takes its place. No state with opposed spins and no net moment was sought.", "At a charge of −1, DD-RSH-CAM leaves a force of 2.0 eV/Å, net of any in the perfect cell, on an atom, so that state might gain up to some tenths of an eV by relaxing.", "Each charge's spin was chosen at a k-point that splits degenerate levels, and in PBEsol unless another came close there or a triplet was run as above, so a higher one may be the true one. Only the nearest neighbours are listed, so longer bonds may be left out."]}, "run_times": {"this_property": ["Our DFT code, r²SCAN DFPT permittivity and Born charges with their ground state (16 atoms, 120 k-points, further k-points of its own for the field's response): 45 s on 16 vCPUs (AMD EPYC).", "Our DFT code, RPA@r²SCAN dielectric matrix at one q-point with its ground state (16 atoms, 4 k-points, 957 empty bands, 150 eV screening cutoff): 22 s on 16 vCPUs (AMD EPYC).", "Our DFT code, DD-RSH-CAM single point (16 atoms, 75 k-points): 2.4 min on 16 vCPUs (AMD EPYC).", "Our DFT code, DD-RSH-CAM's screened stand-in single point with band energies (16 atoms, 75 k-points, bands at 2 k-points): 2.7 min on 16 vCPUs (AMD EPYC).", "Our DFT code, r²SCAN single point, 2 runs (16 atoms): 14 s (48 k-points) and 14 s (200 k-points) on 4 vCPUs.", "Our DFT code, r²SCAN single point with band energies (16 atoms, 48 k-points, bands at 88 k-points): 10 s on 16 vCPUs (AMD EPYC).", "Our DFT code, r²SCAN single point with band energies, 2 runs (16 atoms): 13 s (48 k-points, bands at 26 k-points) and 14 s (108 k-points, bands at 4 k-points) on 4 vCPUs.", "Our DFT code, HSE06 single point with band energies (16 atoms, 75 k-points, bands at 2 k-points): 1.8 min on 16 vCPUs (AMD EPYC).", "Our DFT code, r²SCAN DFPT Γ-point phonons, permittivity and Born charges with their ground state (16 atoms, 120 k-points, further k-points of its own for the field's response): 1.9 min on 16 vCPUs (AMD EPYC).", "pydefect, finite-size charge corrections, 17 runs: 2 to 4 s each on 4 vCPUs (AMD EPYC), summing to 45 s.", "Our DFT code, r²SCAN+rVV10 relaxation of a supercell's atoms, to compare its spins, 2 runs (80 atoms, 1 k-point): 3.6 min (4 steps) and 19 min (spin-polarised, 14 steps) on 4 vCPUs (Intel Xeon).", "Our DFT code, DD-RSH-CAM single point of a supercell, to compare its spins, 2 runs (80 atoms, 1 k-point): 8.7 min and 27 min (spin-polarised) on 4 vCPUs (Intel Xeon).", "Its runs, timed or not, include those on the perfect crystal, and the semilocal search for the defect's structures."]}}